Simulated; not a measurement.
{"formula": "C10H9BrN4S", "space_group": "P-1", "property": "effective masses", "method": {"name": "r²SCAN+rVV10 without spin–orbit coupling or phonons, as the bare bands' conductivity masses, averaged over each edge's carriers at 300 K", "program": "The DFT code and BoltzTraP2 26.3.1"}, "notes": ["A carrier's mass is the harmonic mean over directions.", "The distance to the next band is the least at one k-point, among the states within 0.1 eV of the edge.", "Values are capped at 50 mₑ. A heavier mass is only rough, and the interpolation's noise can make it far too light.", "Coordinates of k are in the reciprocal axes of the conventional cell.", "The remaining notes are on the crystal's structure and ground state.", "In a crystal of molecules, the gap in r²SCAN+rVV10 was typically 35 to 45% narrower than by G₀W₀ in our tests."], "values": {"electron_mass_mₑ": 4.4, "electron_masses_by_direction_mₑ": {"at 21° from the normal to the bc plane": 1.9, "at 13° from [01−1]": 7.2, "at 28° from [011]": 41}, "electron_density_of_states_mass_mₑ": 5.7, "effective_density_of_conduction_states_at_300_K_per_cm3": 3.4e+20, "conduction_bottom_at": "zone-boundary point k = (0.5, 0, 0)", "distance_to_the_next_conduction_band_eV": 0.0, "hole_mass_mₑ": 8.0, "hole_masses_by_direction_mₑ": {"at 30° from the normal to the bc plane": 3.8, "at 6° from [11−1]": 9.3, "at 28° from b": "over 50"}, "hole_density_of_states_mass_mₑ": 9.2, "effective_density_of_valence_states_at_300_K_per_cm3": 7e+20, "valence_top_at": "zone-boundary point k = (0.5, 0.5, 0)", "distance_to_the_next_valence_band_eV": 0.06}, "structure": {"cell": {"a": 6.876, "b": 7.534, "c": 11.411, "alpha": 81.64, "beta": 86.53, "gamma": 68.89}, "sites": [["C", "2i", 0.0131, 0.1146, 0.1548], ["C", "2i", 0.0583, 0.7909, 0.4185], ["C", "2i", 0.0813, 0.6799, 0.0356], ["C", "2i", 0.1068, 0.2857, 0.5956], ["C", "2i", 0.1294, 0.8025, 0.9441], ["C", "2i", 0.2136, 0.5936, 0.1311], ["C", "2i", 0.2608, 0.9687, 0.3766], ["C", "2i", 0.3124, 0.8417, 0.9511], ["C", "2i", 0.3936, 0.6351, 0.1361], ["C", "2i", 0.4433, 0.76, 0.0472], ["H", "2i", 0.0614, 0.3494, 0.9681], ["H", "2i", 0.0559, 0.3963, 0.6545], ["H", "2i", 0.1528, 0.1508, 0.1533], ["H", "2i", 0.1464, 0.3478, 0.5095], ["H", "2i", 0.1787, 0.4944, 0.2001], ["H", "2i", 0.2448, 0.1718, 0.6349], ["H", "2i", 0.3518, 0.9349, 0.8797], ["H", "2i", 0.4156, 0.8509, 0.5391], ["H", "2i", 0.4164, 0.2081, 0.9467], ["N", "2i", 0.0309, 0.9966, 0.76], ["N", "2i", 0.0988, 0.9266, 0.3348], ["N", "2i", 0.1843, 0.745, 0.5077], ["N", "2i", 0.3067, 0.8536, 0.4802], ["S", "2i", 0.3733, 0.1264, 0.3186], ["Br", "2i", 0.4261, 0.4803, 0.7331]], "relaxed_in": "r²SCAN+rVV10", "starting_structure": "a measured one from the Crystallography Open Database"}, "ground_state": {"method": "r²SCAN+rVV10", "program": "dft", "energy_above_hull_meV_per_atom": 307, "magnetic_order": "none"}, "notes_on_the_results": {"notes": ["Holes, whose edge lies at the zone-boundary point k = (0.5, 0.5, 0): 3.80 mₑ at 30° from the normal to the bc plane, 9.35 at 6° from [11−1] and 140 at 28° from b, with a harmonic mean of 7.95. Their density-of-states mass, with all bands and valleys, is 9.17 mₑ. At the edge's own wavevector, the next band lies 0.17 eV lower. Among the states within 0.1 eV of the edge, that vertical distance falls to about 0.06 eV."], "on_the_method": {"known_error": "We have no test on crystals of molecules or on bands as narrow as its electrons' and holes', whose masses depend strongly on the functional, and whose real carriers often hop as small polarons."}}, "run_times": {"this_property": ["r²SCAN+rVV10 single point with band energies, 6 runs (50 atoms, 18 k-points): from 8 s (bands at 1 k-point) to 49 s (bands at 293 k-points) on 16 vCPUs (AMD EPYC), summing to 3.4 min.", "BoltzTraP2, band interpolation and Boltzmann transport (50 atoms, 6 bands, 578 irreducible k-points): 6 s on 4 vCPUs (AMD EPYC).", "Together these used 54 vCPU-minutes."]}}